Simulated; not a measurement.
{"formula": "V2MoSe4S2", "space_group": "P3m1", "property": "phonon spectrum", "method": {"name": "harmonic phonons by finite displacements in r²SCAN+rVV10", "program": "Our DFT code for the forces and phonopy 4.13 for the interpolation, with our own scripts for the force constants and sums", "known_error": "In our tests of r²SCAN, 11 of 136 crystals with a measured structure had an imaginary mode, and in 7 crystals whose lowest mode was at 20i to 73i cm⁻¹, VASP's lay within 9 cm⁻¹ of it."}, "notes": ["The band gap in r²SCAN+rVV10 is too small for Born charges, so the LO–TO splitting is left out near Γ, and the top of each band of modes may be too low. So may the highest frequency, and any gap between the bands may be too wide or not be real.", "The zone's boundary is listed only where a wave doubles the cell.", "The forces are those of its calculated ferrimagnetic order at 0 K.", "A negative frequency is an imaginary one.", "The remaining notes are on the crystal's structure and ground state.", "r²SCAN+rVV10 can choose the wrong magnetic order, or give one to a crystal that really has none."], "caution": "Some of these results are doubtful; see the notes after them.", "values": {"has_imaginary_modes": null, "highest_frequency_cm-1": 455, "optical_frequencies_at_gamma_cm-1": [-6, -6, 21, 21, 38, 42, 129, 129, 131, 131, 229, 232, 273, 273, 283, 283, 283, 283, 366, 366, 367, 368, 407, 454], "frequencies_at_zone_boundary_cm-1": {"A": [-12, -12, 12, 12, 20, 20, 21, 25, 46, 129, 129, 131, 131, 229, 232, 273, 273, 283, 283, 283, 283, 366, 366, 367, 368, 407, 455], "L": [112, 114, 122, 126, 149, 152, 153, 163, 170, 172, 185, 188, 204, 205, 225, 282, 283, 290, 290, 290, 315, 339, 341, 341, 341, 364, 394], "M": [112, 114, 122, 127, 149, 151, 153, 163, 170, 172, 185, 188, 204, 205, 225, 282, 283, 290, 290, 290, 315, 339, 341, 341, 341, 364, 394]}, "dispersion_cm-1": {"(ζ, 0, 0)": {"ζ = 0": [-6, -6, 0, 0, 0, 21, 21, 38, 42, 129, 129, 131, 131, 229, 232, 273, 273, 283, 283, 283, 283, 366, 366, 367, 368, 407, 454], "ζ = 1/4*": [68, 71, 79, 81, 98, 101, 132, 133, 141, 142, 156, 168, 170, 206, 207, 282, 286, 287, 301, 316, 317, 329, 329, 351, 355, 403, 413], "ζ = 1/2": [112, 114, 122, 127, 149, 151, 153, 163, 170, 172, 185, 188, 204, 205, 225, 282, 283, 290, 290, 290, 315, 339, 341, 341, 341, 364, 394]}, "(ζ, ζ, 0)": {"ζ = 0": [-6, -6, 0, 0, 0, 21, 21, 38, 42, 129, 129, 131, 131, 229, 232, 273, 273, 283, 283, 283, 283, 366, 366, 367, 368, 407, 454], "ζ = 1/3*": [127, 129, 157, 157, 166, 168, 171, 173, 176, 179, 181, 186, 186, 216, 218, 268, 268, 304, 306, 311, 312, 313, 330, 330, 343, 354, 391], "ζ = 1/2": [112, 114, 122, 127, 149, 151, 153, 163, 170, 172, 185, 188, 204, 205, 225, 282, 283, 290, 290, 290, 315, 339, 341, 341, 341, 364, 394]}, "(0, 0, ζ)": {"ζ = 0": [-6, -6, 0, 0, 0, 21, 21, 38, 42, 129, 129, 131, 131, 229, 232, 273, 273, 283, 283, 283, 283, 366, 366, 367, 368, 407, 454], "ζ = 1/4*": [-10, -10, 10, 10, 12, 21, 21, 32, 45, 129, 129, 131, 131, 229, 232, 273, 273, 283, 283, 283, 283, 366, 366, 367, 368, 407, 454], "ζ = 1/2": [-12, -12, 12, 12, 20, 20, 21, 25, 46, 129, 129, 131, 131, 229, 232, 273, 273, 283, 283, 283, 283, 366, 366, 367, 368, 407, 455]}}, "density_of_states": {"bin_width_cm-1": 25, "percent_of_modes": [0, 2, 3, 4, 8, 9, 14, 10, 6, 0, 1, 14, 9, 11, 5, 3, 2, 0, 0], "percent_imaginary": "<0.1"}, "mean_frequency_cm-1": null, "zero_point_energy_meV_per_atom": null, "vibrational_entropy_J_per_K_mol_atoms": null, "isochoric_heat_capacity_J_per_K_mol_atoms": null}, "structure": {"cell": {"a": 3.269, "c": 19.658}, "sites": [["V", "1a", 0, 0, 0], ["V", "1b", "1/3", "2/3", 0.33], ["Mo", "1a", 0, 0, 0.6508], ["Se", "1a", 0, 0, 0.2486], ["Se", "1a", 0, 0, 0.4112], ["Se", "1b", "1/3", "2/3", 0.0814], ["Se", "1b", "1/3", "2/3", 0.9187], ["S", "1b", "1/3", "2/3", 0.5731], ["S", "1b", "1/3", "2/3", 0.7284]], "relaxed_in": "r²SCAN+rVV10", "starting_structure": "a calculated one from the Alexandria database"}, "ground_state": {"method": "r²SCAN+rVV10", "program": "our DFT code", "energy_above_hull_meV_per_atom": 35, "magnetic_order": "ferrimagnetic", "kind_of_order_is_decided_in_this_method": false}, "notes_on_the_results": {"notes": ["The force constants are from frozen waves at 4 distinct wavevectors, on a superlattice that is at least 6 Å across. The softest waves were calculated again with more k-points. One more wave was calculated, where the interpolation was imaginary.", "With so small a gap the electrons are smeared by 0.15 eV, as a metal's are, which can put some of them across it.", "It isn't settled whether any mode is imaginary. The lowest calculated mode is 12i cm⁻¹ at A. That mode's stiffness is within the calculation's noise of zero. It has 47% of its kinetic energy on Se, 23% on Mo, 15% on S and 15% on V, and moves the atoms mostly perpendicular to c.", "The sums over the modes don't count as values, since they need every mode to be real, which is in doubt. With every imaginary mode taken as a real one of the same size, the sums over the zone give a mean frequency of 226 cm⁻¹, a zero-point energy of 42.1 meV per atom, and at 298 K an entropy of 27.2 and a heat capacity of 22.3 J/(K·mol of atoms). The lowest gap in the spectrum runs from 232 to 268 cm⁻¹.", "The dispersion's lines are in the reciprocal axes of the conventional cell, and run from Γ up to the wave that doubles the primitive cell. A point with * is interpolated, which is least sure for the lowest branches, and can make a real mode imaginary. On a superlattice under 10 Å across, a low mode with * can be off by half or more, as one was in our test of HfVGe. Here the interpolation may well make the lowest modes too soft. Without the LO–TO splitting, its longitudinal modes may be too low at ζ = 0, and any interpolated point is less sure.", "The remaining notes are on the crystal's structure and ground state.", "The magnetic order is undecided, since the lowest states are too close to rank with confidence. Its opposed V moments are equal, as in an antiferromagnet, and it counts as ferrimagnetic only because no symmetry relates their sites.", "The gap depends on the order: in r²SCAN+rVV10 and on the same k-points, another state, with a net moment of 2.0 μB per formula unit, has a gap that is 0.07 eV narrower.", "Calculated moments can open a gap as narrow as this crystal's in one that is really a metal, as r²SCAN's do in TaSe₂, though a real gap may also be wider."]}, "run_times": {"this_property": ["Our DFT code, r²SCAN+rVV10 single point, 93 runs (spin-polarised): from 22 s (9 atoms, 507 k-points) to 6.7 min (18 atoms, 900 k-points) on 16 vCPUs, summing to 4.1 h.", "phonopy, phonon spectrum and thermal properties from given force constants (9 atoms): 2 s on 4 vCPUs (AMD EPYC).", "phonopy, phonon density of states from given force constants (9 atoms): 2 s on 4 vCPUs (AMD EPYC).", "phonopy, phonon dispersion from given force constants (9 atoms): 2 s on 4 vCPUs (AMD EPYC).", "Together these used 66 vCPU-hours."]}}